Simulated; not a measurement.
{"formula": "C7H18Br2N4OPdS", "space_group": "P-1", "property": "spin–orbit splittings at the band edges", "method": {"name": "r²SCAN with spin–orbit coupling", "program": "dft", "known_error": "In our tests on 11 semiconductors with no atom heavier than tellurium, r²SCAN's split-off energies were typically 5% under the measured ones (in Carrier and Wei, arXiv:cond-mat/0403409), while its gaps are usually too narrow, and its spin splittings have had only one test against measurement (Sakano et al., arXiv:1205.3005)."}, "notes": ["The bands, and so the gap, were made self-consistent with spin–orbit coupling, with no atom moved.", "The crystal has an inversion, which with time reversal keeps every level twofold, so no band's spins are split.", "Coordinates of k are in the reciprocal axes of the conventional cell.", "The remaining notes are on the crystal's structure and ground state.", "In a crystal of molecules, the gap in r²SCAN+rVV10 was typically 35 to 45% narrower than by G₀W₀ in our tests."], "values": {"r²SCAN_gap_without_the_coupling_eV": 3.18, "r²SCAN_gap_with_the_coupling_eV": 3.18, "valence_top_at": "near k = (0.25, −0.17, 0.42)", "conduction_bottom_at": "zone-boundary point k = (0.5, 0, 0)", "valence_spin_splitting_meV": 0, "valence_spin_splitting_coefficient_α_eV_Å": 0, "conduction_spin_splitting_meV": 0, "conduction_spin_splitting_coefficient_α_eV_Å": 0}, "structure": {"cell": {"a": 7.435, "b": 8.897, "c": 10.456, "alpha": 81.99, "beta": 88.1, "gamma": 81.28}, "sites": [["N", "2i", 0.0403, 0.2329, 0.4091], ["N", "2i", 0.1182, 0.39, 0.6943], ["N", "2i", 0.1326, 0.3069, 0.4901], ["N", "2i", 0.2062, 0.8841, 0.6168], ["H", "2i", 0.0181, 0.962, 0.7566], ["H", "2i", 0.0388, 0.3909, 0.7754], ["H", "2i", 0.0729, 0.257, 0.3114], ["H", "2i", 0.1354, 0.1353, 0.9641], ["H", "2i", 0.1719, 0.7958, 0.8134], ["H", "2i", 0.2493, 0.9777, 0.7816], ["H", "2i", 0.2497, 0.5413, 0.7725], ["H", "2i", 0.3019, 0.0735, 0.0888], ["H", "2i", 0.2798, 0.4525, 0.3654], ["H", "2i", 0.2842, 0.5482, 0.6036], ["H", "2i", 0.3137, 0.9301, 0.5741], ["H", "2i", 0.3699, 0.1525, 0.9296], ["H", "2i", 0.3664, 0.2513, 0.3848], ["H", "2i", 0.3948, 0.3577, 0.5096], ["H", "2i", 0.4008, 0.3925, 0.7111], ["H", "2i", 0.4379, 0.4471, 0.1559], ["H", "2i", 0.4677, 0.2398, 0.1872], ["H", "2i", 0.4566, 0.6659, 0.9631], ["Pd", "2i", 0.1639, 0.7862, 0.3621], ["C", "2i", 0.055, 0.3184, 0.6063], ["C", "2i", 0.109, 0.8201, 0.5417], ["C", "2i", 0.1589, 0.9052, 0.75], ["C", "2i", 0.262, 0.1559, 0.0034], ["C", "2i", 0.2737, 0.4721, 0.6939], ["C", "2i", 0.3039, 0.3469, 0.4338], ["C", "2i", 0.4419, 0.3409, 0.1145], ["O", "2i", 0.0883, 0.3457, 0.1586], ["S", "2i", 0.2225, 0.3466, 0.0466], ["Br", "2i", 0.2086, 0.7355, 0.132], ["Br", "2i", 0.4317, 0.9295, 0.3376]], "relaxed_in": "r²SCAN+rVV10", "starting_structure": "a measured one from the Crystallography Open Database"}, "ground_state": {"method": "r²SCAN+rVV10", "program": "dft", "energy_above_hull_meV_per_atom": 240, "magnetic_order": "none"}, "notes_on_the_results": {"notes": ["Without the coupling, the conduction edge at the zone-boundary point k = (0.5, 0, 0) has three levels within 237 meV. With it, the second pair of levels there lies 172 meV higher than the first, and the third 240 meV higher. The closest fit to one threefold level has a split-off energy of 11 meV. That doesn't count as a value, since unrelated levels can fit so small an energy by chance.", "Without the coupling, the valence edge isn't a threefold level that lies clear of the other bands, so it gets no split-off energy."]}, "run_times": {"this_property": ["r²SCAN single point, 2 runs (68 atoms): 6 s (18 k-points) and 38 s (60 k-points) on 16 vCPUs.", "r²SCAN single point with band energies, 2 runs (68 atoms, 18 k-points): 15 s (bands at 45 k-points) and 19 s (bands at 65 k-points) on 16 vCPUs (AMD EPYC).", "r²SCAN+SOC single point with band energies (68 atoms, 18 k-points, with a search for the band edges over many further k-points): 34 s on 16 vCPUs (AMD EPYC).", "Together these used 30 vCPU-minutes."]}}